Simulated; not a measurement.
{"formula": "CeNbO4", "space_group": "C2/c", "property": "relaxed structure and formation energy", "method": {"name": "r²SCAN+U (U = 1 eV on Ce)", "program": "dft", "known_error": "On oxides and halides of Ce and uranium in our tests, it missed measured formation enthalpies by 0.04 eV per atom on average."}, "notes": ["A learned potential took the relaxation's first steps, and DFT finished it. No distortion of lower symmetry was looked for, except any that an order of spins or orbitals brings, so the crystal may be unstable against one.", "The hull is built from a list of measured and predicted phases of these elements, in the same method. Most of those were relaxed by a learned potential and then loosely by DFT, which in a few left the potential's cell as it was.", "The energies of the metals with a U, and of O₂, F₂ and Cl₂, each have a shift that is fitted to measured formation enthalpies.", "A label such as O1 counts that element's sites, in the structure's order.", "The formation energy is relative to Ce's fitted energy, bcc Nb and O₂'s fitted energy.", "The electrons with a U may settle in several states, and this is the lowest that a search found in this cell. The moment on Ce is the spin alone, without the orbital moment, which opposes the spin and is usually larger.", "In our tests on UO₂, CeO₂ and CeF₃, the gap in r²SCAN+U was about 1 to 3 eV too narrow (against the measured gaps in Chen and Kaltsoyannis, J. Phys. Chem. C 126, 11426, 2022; Lukens et al., Chemical Science, 2023; and Itoh et al., Journal of Luminescence, 2009).", "r²SCAN+U can choose the wrong magnetic order, or give one to a crystal that really has none."], "caution": "Some of these results are doubtful; see the notes after them.", "values": {"formation_energy_eV_per_atom": -3.511, "energy_above_hull_meV_per_atom": 0, "band_gap_eV": 1.3, "gap_is_direct": false, "least_direct_gap_eV": 1.4, "density_g_per_cm3": 6.01, "volume_Å3_per_atom": 13.68, "magnetic_order": "ferromagnetic", "kind_of_order_is_decided_in_this_method": false, "net_moment_μB_per_formula_unit": 1.0, "dimensions_of_bonding": 3, "is_polar": false, "nearest_neighbours_Å": {"Nb–O": 1.85, "Ce–O": 2.43}, "neighbours": {"Ce": "8 O at 2.43 to 2.53 Å", "Nb": "6 O (2 at 1.85, 2 at 1.91 and 2 at 2.54 Å) [NbO₄ tetrahedron, angles 102 to 129°]", "O1": "1 Nb at 1.85 Å and 2 Ce at 2.43 and 2.51 Å", "O2": "2 Nb at 1.91 and 2.54 Å and 2 Ce at 2.47 and 2.53 Å"}, "shortest_distances_of_other_pairs_Å": {"Nb–Nb": 3.55, "Ce–Nb": 3.67, "Ce–Ce": 3.91}, "lowest_mixture_of_other_formulas": [{"formula": "CeNb3O9", "space_group": "C2/m", "share_of_atoms": 0.542, "formation_energy_eV_per_atom": -3.228, "structure_is_by_analogy": true}, {"formula": "Ce3NbO7", "space_group": "Cmcm", "share_of_atoms": 0.458, "formation_energy_eV_per_atom": -3.674, "structure_is_by_analogy": true}], "energy_above_that_mixture_meV_per_atom": -79}, "measured": ["Measured at an unlisted temperature: a = 7.258 Å, b = 11.399 Å, c = 5.159 Å and β = 130.52° (Santoro et al., Journal of Solid State Chemistry, 1980; COD 9009751). The relaxed volume is 1.2% larger. In the measured cell, the relaxed fractional coordinates put every atom within 0.04 Å of its measured place.", "The measured optical gap is 3.25 eV, from a fit with excitons, not a Tauc plot, at room temperature, by diffuse reflectance, on a powder, taken here to be of the form with space group C2/c (Garg et al., arXiv:2401.13477, 2024).", "Measured: band gap 3.25 eV (monoclinic fergusonite, powder, 300 K, diffuse reflectance).", "Measured: volume 13.54 Å³/atom (100 K, diffraction).", "Measured: volume 13.52 Å³/atom (diffraction)."], "structure": {"cell": {"a": 7.322, "b": 11.452, "c": 5.206, "beta": 131.24}, "sites": [["Ce", "4e", 0, 0.1292, 0.25], ["Nb", "4e", 0, 0.6055, 0.25], ["O", "8f", 0.1519, 0.2946, 0.6617], ["O", "8f", 0.2388, 0.4666, 0.1856]], "relaxed_in": "r²SCAN+U (U = 1 eV on Ce)", "before_relaxation": {"source": "a measured one from the Crystallography Open Database", "space_group": "C2/c", "cell": {"a": 7.258, "b": 11.399, "c": 5.159, "beta": 130.52}, "sites": [["Ce", "4e", 0, 0.1298, 0.25], ["Nb", "4e", 0, 0.603, 0.25], ["O", "8f", 0.1499, 0.2947, 0.66], ["O", "8f", 0.2371, 0.4671, 0.1902]]}}, "notes_on_the_results": {"notes": ["The lowest orders that were compared lie within 1 meV per magnetic atom of each other, so in this method the crystal would order only below about 10 K, if at all, unless other pairs of spins couple more strongly.", "Through its 8 O, Ce shares edges with 4 Ce and 4 Nb, and corners with 4 Nb. Through its 6 O, Nb shares edges with 4 Ce and 2 Nb, and corners with 4 Ce.", "Another structure of this formula, one from the Materials Project in space group I4_1/a, lies 2 meV per atom above the crystal, which counts as a tie, and has nearly the same volume.", "The relaxed crystal is itself among the listed phases, one from the Materials Project, and the Materials Project or the COD lists a sample in its space group.", "The magnetic order is undecided, since the lowest states are too close to rank with confidence.", "The gap depends on the order: in r²SCAN+U and on the same k-points, another state, with opposed spins and no net moment, has a gap that is 0.08 eV wider.", "Occupations of the f shells' natural orbitals, out of 1 for each spin, with U = 1 eV on Ce: Ce, majority 0.99, 0.03, 0.02 × 2, 0.01 × 3 and minority 0.03, 0.02, 0.01 × 5.", "The band gap is indirect, from Γ to a point near k = (0.03, 0, 0.43). Both edges of the gap belong to the majority spin. The least direct gap within one spin lies at the zone-boundary point k = (0, 1, 0). Here k is in the reciprocal axes of the conventional cell."]}, "run_times": {"relaxation_and_ground_state": ["r²SCAN+U single point, 12 runs: from 12 s (12 atoms, 60 k-points, light settings) to 53 s (24 atoms, 30 k-points, spin-polarised, light settings) on 4 vCPUs (AMD EPYC), summing to 6.4 min.", "r²SCAN+U single point, 9 runs (spin-polarised): from 17 s (24 atoms, 30 k-points, light settings) to 2.1 min (24 atoms, 128 k-points) on 16 vCPUs (AMD EPYC), summing to 5.3 min.", "r²SCAN+U search for the lowest filling of the orbitals, 2 runs (12 atoms, 16 k-points, spin-polarised, light settings): 12 to 21 s each on 4 vCPUs (AMD EPYC).", "r²SCAN+U relaxation (12 atoms, 128 k-points, spin-polarised, 10 steps): 1.7 min on 16 vCPUs (AMD EPYC).", "r²SCAN+U single point with band energies, 3 runs (12 atoms, 256 k-points, spin-polarised): from 31 s (bands at 22 k-points) to 45 s (bands at 124 k-points) on 16 vCPUs (AMD EPYC), summing to 1.9 min.", "Together these used 2.8 vCPU-hours."]}}